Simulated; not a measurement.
{"formula": "NaBe2GaCl6", "space_group": "C2/c", "property": "relaxed structure and formation energy", "method": {"name": "r²SCAN", "program": "dft", "known_error": "On oxides and halides in our tests, it missed measured formation enthalpies by 0.07 eV per atom and volumes by 1% on average. Its competing phases and elements may have used any of our builds. Put on one zero, their energies agreed within 0.13 meV per atom in nine of ten, but about one magnetic run in fifty ended in another state."}, "notes": ["A learned potential took the relaxation's first steps, and DFT finished it. No distortion of lower symmetry was looked for, except any that an order of spins or orbitals brings, so the crystal may be unstable against one.", "The hull is built from a list of measured and predicted phases of these elements, in the same method. Most of those were relaxed by a learned potential and then loosely by DFT, which in a few left the potential's cell as it was.", "A label such as Cl1 counts that element's sites, in the structure's order.", "The formation energy is relative to bcc Na, hcp Be, α-Ga and Cl₂ molecules.", "Our list of phases has no other structure of this formula, so none was compared.", "The gap of a halide in r²SCAN is typically 25 to 35% too narrow, by our tests."], "values": {"formation_energy_eV_per_atom": -1.544, "energy_above_hull_meV_per_atom": 63, "cohesive_energy_eV_per_atom": 3.47, "band_gap_eV": 4.64, "gap_is_direct": false, "least_direct_gap_eV": 4.68, "density_g_per_cm3": 2.37, "volume_Å3_per_atom": 22.67, "magnetic_order": "none", "dimensions_of_bonding": 3, "is_polar": false, "nearest_neighbours_Å": {"Be–Cl": 1.98, "Na–Cl": 2.73, "Ga–Cl": 2.93}, "neighbours": {"Na": "6 Cl (2 at 2.73, 2 at 2.74 and 2 at 2.80 Å) [NaCl₆ octahedron, angles 77 to 100°]", "Be": "4 Cl (1 at 1.98, 1 at 1.99 and 2 at 2.11 Å) [BeCl₄ tetrahedron, angles 105 to 113°]", "Ga": "8 Cl at 2.93 to 3.37 Å", "Cl1": "1 Be at 1.99 Å, 2 Na at 2.74 and 2.80 Å and 1 Ga at 3.07 Å", "Cl2": "1 Be at 1.98 Å, 1 Na at 2.73 Å and 1 Ga at 2.93 Å", "Cl3": "2 Be at 2.11 Å (130° apart) and 2 Ga at 3.35 and 3.37 Å"}, "shortest_distances_of_other_pairs_Å": {"Be–Be": 3.82, "Be–Ga": 3.85, "Na–Ga": 4.0}, "lowest_mixture_of_other_formulas": [{"formula": "BeCl2", "space_group": "I4_1/acd", "share_of_atoms": 0.525, "formation_energy_eV_per_atom": -1.651, "structure_is_from": "the Materials Project"}, {"formula": "NaGaCl3", "space_group": "P2_1/m", "share_of_atoms": 0.25, "formation_energy_eV_per_atom": -1.616, "structure_is_by_analogy": true}, {"formula": "Na2BeCl4", "space_group": "Pnma", "share_of_atoms": 0.175, "formation_energy_eV_per_atom": -1.925, "structure_is_from": "the Materials Project"}, {"formula": "Ga", "share_of_atoms": 0.05}], "energy_above_that_mixture_meV_per_atom": 63}, "structure": {"cell": {"a": 12.505, "b": 11.507, "c": 6.54, "beta": 105.52}, "sites": [["Na", "4e", 0, 0.1045, 0.25], ["Be", "8f", 0.2136, 0.4138, 0.2533], ["Ga", "4e", 0, 0.6959, 0.25], ["Cl", "8f", 0.1213, 0.0852, 0.6653], ["Cl", "8f", 0.1509, 0.2575, 0.1694], ["Cl", "8f", 0.1485, 0.4688, 0.504]], "relaxed_in": "r²SCAN", "before_relaxation": {"source": "a calculated one from the Alexandria database", "space_group": "C2/c", "cell": {"a": 12.632, "b": 11.808, "c": 6.56, "beta": 104.95}, "sites": [["Na", "4e", 0, 0.1047, 0.25], ["Be", "8f", 0.2143, 0.4153, 0.2571], ["Ga", "4e", 0, 0.6924, 0.25], ["Cl", "8f", 0.1223, 0.0866, 0.6665], ["Cl", "8f", 0.1479, 0.2649, 0.1692], ["Cl", "8f", 0.1514, 0.4678, 0.5124]]}}, "notes_on_the_results": {"notes": ["Through its 6 Cl, Na shares edges with 2 Na and 3 Ga, and corners with 6 Be. Through its 4 Cl, Be shares edges with 2 Ga, and corners with 3 Na, 2 Be (Be–Cl–Be 130°) and 2 Ga. Through its 8 Cl, Ga shares edges with 3 Na, 4 Be and 2 Ga, and corners with 4 Be.", "No moments survive from a start with parallel spins.", "The band gap is indirect, from a point near k = (0, 0.79, 0) to a point near k = (0.48, 0, −0.12). The least direct gap lies at the zone-boundary point k = (1, 0, 0). Here k is in the reciprocal axes of the conventional cell."]}, "run_times": {"relaxation_and_ground_state": ["The learned potential PET-MAD, first guess at the structure, which DFT may not use (20 atoms): 17 s on 4 vCPUs (Intel Xeon).", "r²SCAN single point (20 atoms, 24 k-points, spin-polarised): 22 s on 4 vCPUs (Intel Xeon).", "r²SCAN relaxation, 2 runs (20 atoms): 11 s (24 k-points, 6 steps) and 13 s (90 k-points, 2 steps) on 16 vCPUs (Intel Xeon).", "r²SCAN single point with band energies, 2 runs (20 atoms, 24 k-points): 19 s (bands at 41 k-points) and 36 s (bands at 68 k-points) on 16 vCPUs (Intel Xeon).", "r²SCAN single point with band energies (20 atoms, 24 k-points, bands at 15 k-points): 19 s on 4 vCPUs (Intel Xeon).", "Together these used 25 vCPU-minutes."]}}